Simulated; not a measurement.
{"formula": "In5SnSb3Te", "space_group": "P1", "property": "surface energy and work function", "of": {"face": "(0 1 0)", "terminations": ["half a plane of Sn, with In at 0.67 Å beneath it as cut", "half a plane of Sn, with In at 0.76 Å beneath it as cut"]}, "method": {"name": "r²SCAN+rVV10 on a slab", "program": "dft", "known_error": "In our r²SCAN tests, work functions were 0.2 eV too low on average and up to 0.7 (37 faces of 16 crystals), and five elements' mean surface energies within 21% of measurement; compounds' are untested."}, "notes": ["The surface stress is rough: in our test on one face of a metal, it went from 0.8 to 1.9 N/m with the mesh and the thickness.", "The cut leaves half of one plane on each side, and a face that ends in a whole plane can have very different values.", "The cut breaks 4.2 In–Sn (2.77 to 2.78 Å), 2.1 In–Sb (2.83 Å) and 2.1 In–Te (2.94 Å) bonds per nm², for the two new faces together.", "The slab's two sides differ, so its energy and stress are their means, and any pair of numbers is in the order of the terminations.", "The slab is bare and stoichiometric. A learned potential (PET-OMat) chose its cut and starting positions, from which r²SCAN+rVV10 relaxed it, with its middle held. A reconstruction may have been missed, and no other thickness was tried.", "The values leave out spin–orbit coupling.", "The remaining notes are on the crystal's structure and ground state.", "Without spin–orbit coupling, a narrow gap in r²SCAN+rVV10 of a compound of Sb, Te, Hg or Tl can be too wide as well as too narrow."], "caution": "Some of these results are doubtful; see the notes after them.", "values": {"mean_surface_energy_J_per_m2": 0.64, "work_function_eV": null, "mean_tensile_surface_stress_averaged_over_directions_N_per_m": 1.0, "outer_atoms_move_out_from_slab_middle_A": [{"Sn": 0.02}, {"Sn": -0.06}]}, "structure": {"cell": {"a": 6.549, "b": 8.034, "c": 8.017, "alpha": 80.25, "beta": 65.87, "gamma": 65.92}, "sites": [["In", "1a", 0, 0, 0], ["In", "1a", 0.1793, 0.4049, 0.201], ["In", "1a", 0.3926, 0.8074, 0.385], ["In", "1a", 0.602, 0.1951, 0.5753], ["In", "1a", 0.7985, 0.6151, 0.7836], ["Sn", "1a", 0.0499, 0.1037, 0.2897], ["Sb", "1a", 0.2497, 0.5044, 0.49], ["Sb", "1a", 0.4368, 0.9036, 0.6896], ["Sb", "1a", 0.8452, 0.704, 0.0877], ["Te", "1a", 0.642, 0.3071, 0.8876]], "relaxed_in": "r²SCAN+rVV10", "starting_structure": "a calculated one from the Materials Project", "slab": {"atoms": 40, "thickness_A": 14.7, "surface_cell": {"a": 6.55, "b": 14.63, "gamma": 90.0}}}, "ground_state": {"method": "r²SCAN+rVV10", "program": "dft", "energy_above_hull_meV_per_atom": 10, "magnetic_order": "none"}, "notes_on_the_results": {"notes": ["The crystal has next to no gap, but the slab has one of 0.45 eV, and its Fermi level is taken at the middle of that. So its levels are unreliable, and aren't given as values.", "Relaxing forms new Sn–Te bonds of 3.03 Å.", "It moves In atoms by up to 1.7 Å, so the values are of a face that has rearranged, and may no longer end as it was cut.", "Another cut of this face gives 0.65 J/m², as the mean of its two sides."]}, "run_times": {"this_property": ["The learned potential PET-OMat, first guess at the structure, which DFT may not use (10 atoms): 9 s on 4 vCPUs (Intel Xeon).", "The learned potential PET-OMat, screening and relaxations of candidate slabs, 3 runs (at most 112 atoms): from 59 s (1 face) to 3.0 min (18 faces) on 16 vCPUs, summing to 5.2 min.", "r²SCAN+rVV10 relaxation in a fixed cell (50 atoms, 10 k-points, cell with vacuum, 5 steps): 7 s on one H100 GPU.", "r²SCAN+rVV10 relaxation in a fixed cell, 4 runs (cell with vacuum): from 95 s (30 atoms, 15 k-points, 7 steps) to 3.5 min (40 atoms, 18 k-points, 7 steps) on 16 vCPUs (AMD EPYC), summing to 8.4 min.", "r²SCAN+rVV10 single point (50 atoms, 21 k-points, cell with vacuum): 7 s on one H100 GPU.", "r²SCAN+rVV10 single point (10 atoms, 609 k-points): 4.3 min on 4 vCPUs (Intel Xeon Platinum 8488C).", "r²SCAN+rVV10 single point, 7 runs: from 56 s (10 atoms, 567 k-points) to 4.4 min (20 atoms, 324 k-points) on 16 vCPUs, summing to 15 min.", "r²SCAN+rVV10 single point with band energies, 3 runs (cell with vacuum): from 1.8 min (20 atoms, 63 k-points, bands at 20 k-points) to 4.6 min (50 atoms, 21 k-points, bands at 11 k-points) on 16 vCPUs, summing to 11 min.", "Together these used 11 vCPU-hours and 15 s of an H100.", "These runs were for 5 cuts of its faces together."]}}